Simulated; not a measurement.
{"step": "CH3NH* → CH2NH* + H*", "face": "C54-TiSi₂(131)", "about": "Part of a network of reactions for the thermal atomic layer deposition of TiSi2 on itself. The slab was cut from the crystal at rev-vdW-DF2's lattice (a = 4.805, b = 8.267, c = 8.541 Å), and is 7.5 Å thick, with its lowest 50% of atoms held and Si and Ti outermost. In rev-vdW-DF2 its surface energy is 10% above that of the lowest face that was tried, (111), at chemical potentials midway between those of the film's equilibria with its two neighbouring solids. In rev-vdW-DF2's tests of this slab with Cl, CO and an adatom, a finer k-mesh than the energies' moved an energy of adsorption by up to 0.01 eV (0.8%), a wider cell (where the site was the same) by 0.008 eV (0.5%), and more held layers by 0.01 eV (0.7%), where the percentages are of those energies' mean size. By rev-vdW-DF2's static energies this ending would take up more Si even at the film's Si-poor limit, so a lone fragment here binds to a face that would probably be partly covered. The film is taken to be this form of the crystal, though it may grow in another, or be amorphous.", "method": "Plane-wave PAW DFT in our DFT code. rev-vdW-DF2 made the structures and vibrations, from starts that learned potentials proposed, and r²SCAN+rVV10, optB88-vdW and RPBE are single points on those structures. optB88-vdW is close kin to rev-vdW-DF2, so their agreement shows little, and RPBE has no dispersion, so it binds large fragments too weakly. A star marks what is adsorbed. Each fragment is alone in its cell on a clean face, where a film that grows is crowded and rough. Energies are electronic, with no zero-point energy unless they say so. The slab is Ti24Si48, with its lowest 36 atoms held, in a cell of 1.11 nm² by 25 Å, with a dipole correction. Its k-mesh is 2×2 shifted for structures and 3×3 shifted for energies, which are extrapolated from a Gaussian smearing of 0.2 eV. Each energy had a search for lower electronic states. rev-vdW-DF2's also tested for a magnet, and the other methods have spin only where it found one. Wavenumbers are with the slab held still, so by the reduced mass the stretch of a bond to one of its atoms is too low, by up to about half where that atom is much the lighter. Reactants and products are each at their lowest found, and apart, from runs that aren't among those timed here. Atoms count as bonded within 1.22 times the sum of their covalent radii plus 0.1 Å, and hollows of different stacking aren't told apart.", "search": "The learned potential PET-MAD began 18 scans and 40 guesses with the bonds half made, and refined the lowest, which it also tried at 24 other places. Another learned potential climbed from 32 copies of the lowest tops. DFT tried 4 of the lowest paths, and a lower one may exist. Moves between sites and conformers are taken to be faster than the step. One calculator jumped between all these structures, which is the likely cause of any warning on its trajectory's energy.", "known_errors": ["Against 15 barriers of small molecules on Ru, Rh, Ir and NiAl, derived from measurements (three are those of functionals that match molecular beams, one of them RPBE), the mean absolute error was 0.41 eV (46% of the mean size) in rev-vdW-DF2, 0.50 (55%) in r²SCAN+rVV10, 0.35 (39%) in optB88-vdW and 0.16 (18%) in RPBE. On average rev-vdW-DF2 put the 7 from the gas 0.56 eV (77%) too low, the 5 splittings on the surface 0.29 eV (31%) too low and the 3 recombinations 0.28 eV (22%) too high. In rev-vdW-DF2, 29 differences between them of over 0.2 eV (0.87 on average) were 58% off, and 86% had the right sign. So rev-vdW-DF2 missed our pass mark (0.2 eV and 25%, with differences under 50% off and 85% right in sign). RPBE met it. Trends between faces are barely tested. No measured case had a halogen, a precursor or a large ligand, or was on Mo or a silicide.", "A random 162 steps were searched again on PET-MAD alone, about three times as hard and from another seed. In rev-vdW-DF2 its top was over 0.1 eV lower (about 14% of a typical barrier) in 24, and that much higher in 11. Only 10 of the lower ones were converged saddles that lead to the products, and those were at most 0.5 eV lower.", "As a test of the program alone, VASP made r²SCAN+rVV10 single points on the same structures for 1099 steps of smaller fragments without spin. Its barriers differed from our DFT code's by a mean 0.004 eV (0.6% of their mean size), and by at most 0.03."], "outcome": "The top is a saddle that was converged on DFT's forces, with a negative curvature along its mode. DFT relaxations from its two sides gave the structures before and after it. Those could stop at 0.05 eV/Å, so either may be a shelf and no true minimum.", "top_above_the_reactants_eV": {"rev-vdW-DF2": 1.02, "r²SCAN+rVV10": 1.14, "optB88-vdW": 1.05, "RPBE": 1.22, "range": "0.20 eV, 18% of their mean size (0.12 eV without RPBE)"}, "reaction_energy_eV": {"rev-vdW-DF2": 0.16, "r²SCAN+rVV10": 0.16, "optB88-vdW": 0.2, "RPBE": 0.36, "range": "0.20 eV, 91% of their mean size (0.04 eV without RPBE)", "signs": "agree"}, "rates": {"about": "By transition-state theory, at kT/h over the highest in free energy of the top and the two sides, with no tunnelling, diffusion or count of equivalent paths. Where two fragments meet, a constant is per site, and is to be multiplied by both coverages. The adsorbate's atoms vibrate harmonically on a rigid slab, with imaginary modes and those under 50 cm⁻¹ raised to that, which understates the entropy of what is loosely bound.", "°C": [200, 300, 400], "forward": {"rev-vdW-DF2_zero_point_change_to_the_top_eV": -0.18, "rev-vdW-DF2_prefactor_over_the_top_at_300_°C_per_s": "1.6e+12", "log10_rate_constant_per_s": {"rev-vdW-DF2": [3.3, 4.9, 6.0], "r²SCAN+rVV10": [1.9, 3.8, 5.1], "optB88-vdW": [2.9, 4.6, 5.7], "RPBE": [1.1, 3.1, 4.5], "range": [2.2, 1.8, 1.5], "range_without_RPBE": [1.4, 1.1, 0.9]}}, "backward": {"rev-vdW-DF2_zero_point_change_to_the_top_eV": -0.05, "rev-vdW-DF2_prefactor_over_the_top_at_300_°C_per_s": "1.4e+13", "log10_rate_constant_per_s": {"rev-vdW-DF2": [4.4, 6.0, 7.1], "r²SCAN+rVV10": [3.2, 5.0, 6.2], "optB88-vdW": [4.5, 6.1, 7.2], "RPBE": [4.5, 6.0, 7.1], "range": [1.3, 1.1, 1.0], "range_without_RPBE": [1.3, 1.1, 1.0]}}}, "in_rev-vdW-DF2": {"apart": {"CH3NH*": "N to 1 Si and 1 Ti", "CH2NH*": "C to 1 Si; N to 1 Si and 1 Ti", "H*": "H to 2 Ti"}, "along_the_path": {"before": {"eV_against_the_top_on_the_structures_mesh": -0.76, "parting_C1–H2_Å": 1.1, "bonded": "N to 2 Ti"}, "top": {"eV_against_the_top_on_the_structures_mesh": 0.0, "parting_C1–H2_Å": 1.82, "bonded": "C to 1 Ti; H to 1 Si and 1 Ti; N to 2 Ti"}, "after": {"eV_against_the_top_on_the_structures_mesh": 0.0, "parting_C1–H2_Å": 1.97, "bonded": "C to 1 Ti; H to 1 Si and 1 Ti; N to 2 Ti"}}, "at_the_top": {"bonds_to_the_slab_Å": {"C1–Ti(s)": [2.29], "H2–Si(s)": [1.74], "H2–Ti(s)": [1.86], "N5–Ti(s)": [2.17, 2.19]}, "own_bonds_Å": {"C1–H3": 1.1, "C1–H4": 1.1, "C1–N5": 1.39, "N5–H6": 1.02}, "bader_charge_e": -1.0, "bader_charges_e": {"C1": 0.22, "H2": -0.4, "H3": 0.02, "H4": 0.03, "N5": -1.23, "H6": 0.36}, "work_function_eV": {"clean": 4.38, "with_it": 4.09}, "d_band_centre_of_the_bonded_atoms_when_clean_eV": 1.09, "largest_move_of_a_slab_atom_Å": 0.3, "wavenumbers_cm-1": "186i 168 259 315 390 470 584 713 827 961 1047 1174 1278 1297 1420 2938 3037 3351", "structure_Å": "C1 0.00 0.00 1.99; H2 -0.85 1.33 1.10; H3 -0.96 -0.53 1.92; H4 0.15 0.54 2.93; N5 1.11 -0.61 1.43; H6 1.96 -0.42 1.97; Ti(s) 0.64 1.01 0.03; Si(s) -1.91 2.24 0.05; Ti(s) 1.56 -1.73 -0.37"}}, "run_times": ["a search for a fragment's poses with the learned potential PET-MAD (78 atoms): 265 s on 16 vCPUs (Intel Xeon).", "a search for a step's saddles with the learned potential PET-MAD (78 atoms): 498 s on 16 vCPUs (AMD EPYC).", "rev-vdW-DF2 search for a saddle and its ends in our DFT code, with the learned potential PET-MAD choosing the steps, 2 runs (78 atoms): 491 to 619 s each on 16 vCPUs (Intel Xeon).", "rev-vdW-DF2 relaxation of a slab in our DFT code (72 atoms): 31 s on 16 vCPUs (AMD EPYC).", "rev-vdW-DF2 single point on a slab in our DFT code, with a search for lower electronic states, 3 runs (72 to 78 atoms): 14 to 506 s each on 16 vCPUs (AMD EPYC, Intel Xeon).", "r²SCAN+rVV10 single point on a slab in our DFT code, with a search for lower electronic states, 2 runs (72 to 78 atoms): 104 to 135 s each on 16 vCPUs (AMD EPYC).", "optB88-vdW single point on a slab in our DFT code, with a search for lower electronic states, 2 runs (72 to 78 atoms): 31 to 55 s each on 16 vCPUs (AMD EPYC, Intel Xeon).", "RPBE single point on a slab in our DFT code, with a search for lower electronic states, 2 runs (72 to 78 atoms): 40 to 80 s each on 16 vCPUs (AMD EPYC, Intel Xeon).", "searches for saddles and their ends with a learned potential, and not DFT (78 atoms): 18 s on one shared H100.", "rev-vdW-DF2 force constants of an adsorbate by finite differences in our DFT code (78 atoms): 469 s on 16 vCPUs (AMD EPYC)."]}